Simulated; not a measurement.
{"formula": "CaGe4O9", "space_group": "C2", "property": "point defect", "of": {"defect": "O vacancy", "site": ["O", "4c", 0.2218, 0.6731, 0.4023]}, "method": {"name": "DD-RSH-CAM supercell at one k-point, with the atoms held where r²SCAN left them after a search in PBEsol, and corrected for its size", "program": "VASP 6.6.1, with our DFT code for the band gap and the permittivities, and pydefect 0.10.1 for the correction", "known_error": "Seven anion vacancies' levels were 0.2 eV from measured ones on average."}, "notes": ["Charges from +2 to 0 were calculated, in a supercell of 70 atoms whose images lie 10.1 Å apart. There, at one mean-value k-point, away from Γ, VASP relaxed ten defect structures with PBEsol, and then, with r²SCAN, the best at each charge that the defect held. A relaxation stops, often at its first step in the second functional, once it is predicted to gain under 4 meV more in the first or 8 meV in the second, and that gain is counted. One that runs out of steps may have up to 50 meV left. The size correction (after Kumagai and Oba) uses a static permittivity of 11.2 to 12.0 by axis. Of three sites it is on the one that is lowest at a charge of +2, by 0.87 and 1.53 eV in PBEsol. Its other charges were started only there, and on another site its levels may differ. Of the five sites that O has, only three were calculated.", "Only the nearest neighbours are listed, so longer bonds may be left out.", "In our tests on nine oxides of Zn, Cd or main-group metals, DD-RSH-CAM's gap was always wider than the measured one, by 0.7 eV on average. So this gap may be too wide, and levels may lie nearer one edge or both than is given.", "The remaining notes are on the crystal's structure and ground state.", "The gap in r²SCAN is typically 20 to 30% too narrow, by our tests."], "caution": "Some of these results are doubtful; see the notes after them.", "values": {"host_band_gap_eV": 7.14, "stable_charges": [2, 0], "further_charges_may_be_stable": true, "transition_levels": [{"charges": "+2/0", "above_valence_band_eV": 4.68, "below_conduction_band_eV": 2.46}]}, "structure": {"cell": {"a": 7.208, "b": 11.119, "c": 4.715, "beta": 116.13}, "sites": [["Ca", "2a", 0, 0, 0], ["Ge", "2a", 0, 0.6865, 0], ["Ge", "2b", 0, 0.5105, 0.5], ["Ge", "4c", 0.2249, 0.286, 0.3173], ["O", "2a", 0, 0.2295, 0], ["O", "4c", 0.1051, 0.8168, 0.8467], ["O", "4c", 0.1441, 0.5718, 0.8755], ["O", "4c", 0.2017, 0.4211, 0.4918], ["O", "4c", 0.2218, 0.6731, 0.4023]], "relaxed_in": "r²SCAN", "starting_structure": "a calculated one from the Open Quantum Materials Database"}, "ground_state": {"method": "r²SCAN", "program": "our DFT code", "energy_above_hull_meV_per_atom": 27, "magnetic_order": "none"}, "notes_on_the_results": {"notes": ["VASP then ran DD-RSH-CAM on three of the defect's structures and on the perfect cell, with the atoms held. Those are the states that were stable in r²SCAN or might become so, and the hybrid hasn't tested any other charge. The valence-band top is the perfect cell's highest level, moved by r²SCAN's step from its k-point to the true top, and the gap of 7.1 eV is DD-RSH-CAM's by our DFT code. DD-RSH-CAM's share of exact exchange falls from 100% at short range to 30% at long range, which is the inverse of the crystal's electronic permittivity, and is half way between at 0.3 Å.", "As the Fermi level rises through the gap, the defect's charge goes from +2 to 0. (+2/0) lies 4.68 eV above the valence-band top and 2.46 eV below the conduction-band bottom. It takes more than one electron at once (negative U), and there the charge +1 lies 0.57 eV higher. No negative state was found to be stable in the gap.", "Counting from the valence-band top, the study from r²SCAN's energies, in HSE06's gap of 5.2 eV, has (+2/0) at 3.04 eV. That puts (+2/0) 2.12 eV below HSE06's conduction-band bottom.", "At a charge of +2, one Ge atom nearby moves 1.4 Å away from the site, and then has 4 O at 1.73 to 1.88 Å. At a charge of 0, its 2 nearest Ge (at first 1.74 to 1.87 Å away) move by 0.1 to 0.3 Å inwards.", "At a charge of +2, DD-RSH-CAM leaves a force of 1.0 eV/Å, net of any in the perfect cell, on an atom, so that state might gain up to some tenths of an eV by relaxing.", "No run was made at a negative charge, since the search stops where PBEsol shows no level of the defect's own for more electrons, so such a state isn't ruled out."]}, "run_times": {"this_property": ["Our DFT code, r²SCAN DFPT permittivity and Born charges with their ground state (14 atoms, 60 k-points, further k-points of its own for the field's response): 13 s on 16 vCPUs (AMD EPYC).", "Our DFT code, RPA@r²SCAN dielectric matrix at one q-point with its ground state (14 atoms, 4 k-points, 708 empty bands, 150 eV screening cutoff): 21 s on 16 vCPUs (AMD EPYC).", "Our DFT code, DD-RSH-CAM single point (14 atoms, 36 k-points): 42 s on 16 vCPUs (AMD EPYC).", "Our DFT code, DD-RSH-CAM's screened stand-in single point with band energies (14 atoms, 36 k-points, bands at 3 k-points): 53 s on 16 vCPUs (AMD EPYC).", "Our DFT code, r²SCAN single point (14 atoms, 60 k-points): 13 s on 4 vCPUs (AMD EPYC).", "Our DFT code, HSE06 single point with band energies (14 atoms, 36 k-points, bands at 3 k-points): 48 s on 16 vCPUs (AMD EPYC).", "Our DFT code, r²SCAN single point with band energies (14 atoms, 105 k-points, bands at 4 k-points): 20 s on 4 vCPUs (AMD EPYC).", "Our DFT code, r²SCAN DFPT Γ-point phonons, permittivity and Born charges with their ground state (14 atoms, 60 k-points, further k-points of its own for the field's response): 36 s on 16 vCPUs (AMD EPYC).", "pydefect, finite-size charge corrections, 10 runs: 2 to 3 s each on 4 vCPUs (AMD EPYC), summing to 24 s.", "Its runs, timed or not, include those on the perfect crystal, and the semilocal search for the defect's structures."]}}